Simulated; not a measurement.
{"formula": "Ti6Ga2C", "space_group": "P4/mmm", "property": "magnetic ground state among collinear orders", "method": {"name": "r²SCAN", "program": "dft", "known_error": "On metals with no moment on V to Ni or in an f shell in our tests, it told rightly whether a magnet has a net moment or is an antiferromagnet in 4 of 7, gave moments to 7 of 18 that have no magnetic order, and made weak magnets' moments several times too large. Its competing phases and elements may have used one too. Put on one zero, their energies agreed within 0.13 meV per atom in nine of ten, but about one magnetic run in fifty ended in another state."}, "notes": ["The moments are spins alone, and a site's is that within a sphere whose radius is about 0.4 of its atom's shortest bond.", "A label such as Ti1 counts that element's sites, in the structure's order.", "r²SCAN can give a metal moments that are too large, or that the real one lacks, and can choose the wrong order."], "caution": "Some of these results are doubtful; see the notes after them.", "structure": {"cell": {"a": 4.143, "c": 7.948}, "sites": [["Ti", "2e", 0, 0.5, 0.5], ["Ti", "2f", 0, 0.5, 0], ["Ti", "2g", 0, 0, 0.2652], ["Ga", "2h", 0.5, 0.5, 0.2514], ["C", "1a", 0, 0, 0]], "relaxed_in": "r²SCAN", "starting_structure": "a calculated one, made by putting other elements into a structure from the Materials Project or the Crystallography Open Database and relaxing it with the learned potential PET-OMat"}, "values": {"magnetic_order": "antiferromagnetic", "kind_of_order_is_decided_in_this_method": true, "net_moment_μB_per_formula_unit": 0.0, "site_moments_μB": {"Ti1": [0.71, -0.71], "Ti2": [0.12, -0.12]}, "list_of_orders": [{"order": "the ground state's order (spins opposed in all of the Ti1–Ti1 pairs at 2.95 Å and none at 4.17 Å)", "energy_meV_per_magnetic_atom": -13.9}, {"order": "parallel spins (0.4 to 0.7 μB on Ti)", "energy_meV_per_magnetic_atom": 0}, {"order": "spins opposed in none of the Ti1–Ti1 pairs at 2.95 Å, none at 4.17 Å and all of the Ti3–Ti3 pairs at 4.20 Å (0.3 to 0.6 μB on Ti)", "energy_meV_per_magnetic_atom": 4.7}]}, "ground_state": {"method": "r²SCAN", "program": "dft", "energy_above_hull_meV_per_atom": 36}, "notes_on_the_results": {"notes": ["By their coarse meshes of k-points, the list's energies can be several meV off.", "Spins are opposed in all of the Ti1–Ti1 pairs at 2.93 Å and in none at 4.14 Å. The spins form alternating (100) layers, 2.1 Å apart.", "This is the lowest state found from 14 collinear starts. The list's distances and energies, per magnetic atom, are from rougher runs with fewer k-points, on the structure relaxed from parallel spins. With the two compared states relaxed and with the full k-points, this state lies 25 meV per magnetic atom below parallel spins. The list leaves out further states, from +16.4 up. The atoms that count as magnetic here are 1/3 of the Ti."]}}